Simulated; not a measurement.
{"material": "ScSi on GaN(000-1)", "family": "contacts to nitride semiconductors", "design": {"semiconductor": "GaN", "face": "(000-1)", "contact": "ScSi"}, "name": "ScSi on GaN(000-1)", "semiconductor": "GaN", "semiconductor_face": "(000-1)", "contact": "ScSi", "contact_structure": "CrB type", "contact_space_group": "Cmcm", "spin": "none, so any magnetic order is left out", "terminating_element": null, "segregated_element": null, "method": "Periodic cells of alternating semiconductor and contact, each with two interfaces and its own orientation of the contact, which takes the strain. The learned potential PET-MAD chose each cell's endings and arrangement. Our DFT code then relaxed all but the semiconductor's middle in r²SCAN (PAW, 480 eV). A barrier joins r²SCAN's Fermi level to the bulk's HSE06 band edges through the electrostatic potential in that middle, with spin–orbit coupling in the valence edge. It is the named face's, and the interface energy is the mean of that face's and the opposite one's. The interface energy is against the bulk semiconductor and the strained contact, whose strain energy is the learned potential's, at the chemical potentials given, which are in the middle of any range that is left free, and against the pure element for any added atoms. That with no reservoir has each cell at the potentials that favour it least, of those that the two crystals allow. A relaxation has settled once its forces are under 0.12 eV/Å and the next step promises under 0.03 eV, or once they are under 0.35 eV/Å and two steps have gained under 0.03 eV.", "check_against_measurements": {"summary": "This method failed its comparison with measurements on such contacts. Against published electron barriers of 13 contacts on GaN and AlN, it was 1.16 eV off (root mean square), though studies of n-type and p-type layers differ by more than that among themselves. Within one study, the difference between two contacts was 1.00 eV off, which is worse than the 0.42 eV of predicting none. AlGaN₂, BN, most compounds and interface energies are unchecked. That comparison came before the search was made to favour stoichiometric faces, and a rerun of most of its cases was still worse than predicting none. The calculated gaps of GaN and AlN are 3.15 and 5.61 eV, against a measured 3.43 (Liu et al., MRS Proceedings) and 6.02 (Physical Review B 82, 075208, 2010). So these values are this method's, and aren't known to be a real contact's.", "properties": {}}, "notes": ["on this polar face the barrier is rough, as the potential's slope in the semiconductor's middle is followed in a straight line to the face", "every interface is clean and at 0 K; the search lets the outer 3 to 4 Å of each crystal mix, which for a reactive metal can take up most or all of the contact, as that may be only 11 Å thick", "the search is short and can miss the lowest arrangement, and the barriers have no image lowering or band bending", "the k-mesh is shifted to leave out the zone's centre, so states at a band's very edge aren't sampled; a negative barrier means that the Fermi level lies in the band, and its size is rough", "VASP supplied the band edges' small steps from the k-mesh to the true extrema, and the spin–orbit shift", "in choosing the cells, any more or less N than a stoichiometric face has was priced at whichever end of the semiconductor's range of chemical potentials favours it least", "the search could add or remove outer atoms, so the element that meets the contact needn't be the one that usually ends this face"], "caution": "Some of these results are doubtful; see the notes after them.", "electron_barrier_eV": 0.72, "hole_barrier_eV": 2.43, "hse06_band_gap_eV": 3.15, "interface_energy_J_per_m2": -0.51, "interface_energy_with_no_reservoir_J_per_m2": 0.79, "values_are": "means over the cells", "cells_without_a_result": 0, "barrier_standard_error_eV": 0.16, "barrier_standard_error_is": "from the 0.27 eV by which such a contact's cells usually scatter", "chemical_potentials_against_the_elements_eV": {"Ga": -0.65, "N": -0.65, "Sc": -0.89, "Si": -0.89}, "cells": [{"contact_face": "(021)", "contact_strains_percent": [-0.1, -4.3], "area_angstrom2": 70.4, "formula": "Ga72N81Sc30Si26", "electron_barrier_eV": 0.56, "hole_barrier_eV": 2.59, "interface_energy_J_per_m2": -0.58, "rough_electron_barrier_at_the_opposite_face_eV": 0.52, "k_mesh": [4, 2, 1], "largest_force_eV_per_angstrom": 0.111, "relaxation_settled": true, "thickest_mixed_layer_angstrom": 0.8, "contact_atoms": 56, "contact_atoms_over_3.6_angstrom_from_the_semiconductors": 30, "structure_from_the_learned_potential": {"lattice_angstrom": [[-3.188, 5.523, 0.0], [-7.971, -8.284, 0.0], [-1.679, -4.863, 38.659]], "species": ["Si", "Si", "Si", "Si", "Si", "Si", "Sc", "Sc", "N", "Sc", "Sc", "Sc", "Si", "Si", "N", "N", "N", "Sc", "N", "N", "N", "N", "Ga", "Ga", "Ga", "N", "Ga", "Ga", "Ga", "Ga", "N", "N", "N", "N", "N", "N", "N", "Ga", "Ga", "Ga", "Ga", "Ga", "Ga", "Ga", "Ga", "N", "N", "Ga", "N", "N", "N", "N", "N", "N", "Ga", "Ga", "Ga", "Ga", "Ga", "Ga", "Ga", "Ga", "N", "N", "N", "N", "N", "N", "N", "N", "Ga", "Ga", "Ga", "Ga", "Ga", "Ga", "Ga", "Ga", "N", "N", "N", "N", "N", "N", "N", "N", "Ga", "Ga", "Ga", "Ga", "Ga", "Ga", "Ga", "Ga", "N", "N", "N", "N", "N", "N", "N", "N", "Ga", "Ga", "Ga", "Ga", "Ga", "Ga", "Ga", "Ga", "N", "N", "N", "N", "N", "N", "N", "N", "Ga", "Ga", "Ga", "Ga", "Ga", "Ga", "Ga", "Ga", "N", "N", "N", "N", "N", "N", "N", "N", "Ga", "Ga", "Ga", "Ga", "Ga", "Ga", "Ga", "Ga", "N", "N", "N", "N", "N", "N", "N", "N", "Ga", "Ga", "Ga", "Ga", "Ga", "Ga", "Ga", "Ga", "N", "N", "N", "N", "N", "N", "N", "N", "Sc", "Sc", "Sc", "Sc", "Sc", "Sc", "N", "Si", "Si", "Si", "Si", "Si", "Si", "Sc", "Sc", "Sc", "Sc", "Sc", "Sc", "Si", "Si", "Si", "Si", "Si", "Si", "Sc", "Sc", "Sc", "Sc", "Sc", "Sc", "Si", "Si", "Si", "Si", "Si", "Si", "Sc", "Sc", "Sc", "Sc", "Sc", "Sc"], "cartesian_positions_angstrom": [[-7.616, -0.538, -15.865], [-10.289, -3.179, -15.913], [-4.934, 2.288, -15.851], [-3.247, 0.606, -15.437], [-5.926, -2.131, -15.334], [-8.511, -4.676, -15.343], [-3.264, -1.816, -13.872], [-1.202, 1.124, -13.827], [-3.087, 0.246, -13.614], [-9.334, -1.89, -13.618], [-3.136, 3.617, -13.621], [-4.926, -4.524, -13.538], [-6.338, -1.915, -13.086], [-7.978, -4.582, -13.088], [-10.989, -2.779, -12.777], [-6.539, -5.48, -12.703], [-4.885, 2.845, -12.728], [-5.0, 0.928, -13.418], [-6.601, -0.249, -12.621], [-4.845, -2.632, -12.567], [-7.755, -2.888, -12.561], [-9.399, -5.429, -12.572], [-11.123, -2.775, -10.809], [-4.786, 2.807, -10.787], [-6.386, -5.533, -10.679], [-4.806, 0.935, -10.154], [-1.592, 2.76, -10.658], [-4.774, -2.756, -10.636], [-6.431, -0.037, -10.657], [-7.952, -2.78, -10.57], [-3.199, 3.686, -10.099], [-9.568, -1.85, -10.081], [-1.558, 0.901, -10.096], [-4.797, -4.603, -10.052], [-3.173, -1.85, -10.044], [-7.965, -4.626, -10.014], [-6.365, -1.845, -9.995], [-3.18, 0.002, -10.365], [-3.19, 3.684, -8.121], [-9.567, -1.848, -8.091], [-1.559, 0.924, -8.072], [-4.797, -4.61, -8.072], [-3.185, -1.866, -8.046], [-7.966, -4.611, -8.055], [-6.374, -1.843, -8.042], [-3.191, 0.005, -7.519], [-6.379, 0.007, -7.466], [-4.807, 0.935, -8.079], [-9.575, -5.526, -7.479], [-7.976, -2.765, -7.462], [-4.772, 2.759, -7.473], [-6.377, -5.538, -7.458], [-11.152, -2.773, -7.471], [-4.78, -2.772, -7.454], [-7.975, -2.763, -5.493], [-6.376, 0.002, -5.491], [-4.774, 2.762, -5.496], [-6.376, -5.529, -5.491], [-4.782, -2.766, -5.487], [-3.187, 0.003, -5.509], [-9.568, -5.522, -5.502], [0.004, -0.004, -5.499], [-9.568, -1.845, -4.876], [-4.783, -4.605, -4.877], [-3.185, -1.838, -4.89], [-7.973, -4.606, -4.882], [-6.377, -1.841, -4.882], [-4.778, 0.919, -4.886], [-3.187, 3.68, -4.879], [-1.595, 0.917, -4.89], [-9.565, -1.841, -2.917], [-4.783, -4.602, -2.917], [-3.188, -1.841, -2.917], [-7.971, -4.602, -2.917], [-6.377, -1.841, -2.917], [-4.783, 0.92, -2.917], [-3.188, 3.682, -2.917], [-1.594, 0.92, -2.917], [-7.971, -2.761, -2.277], [-6.377, 0.0, -2.277], [-4.783, 2.761, -2.277], [-6.377, -5.522, -2.277], [-4.783, -2.761, -2.277], [-3.188, 0.0, -2.277], [-9.565, -5.522, -2.277], [0.0, 0.0, -2.277], [-7.971, -2.761, -0.32], [-6.377, 0.0, -0.32], [-4.783, 2.761, -0.32], [-6.377, -5.522, -0.32], [-4.783, -2.761, -0.32], [-3.188, 0.0, -0.32], [-9.565, -5.522, -0.32], [0.0, 0.0, -0.32], [-9.565, -1.841, 0.32], [-4.783, -4.602, 0.32], [-3.188, -1.841, 0.32], [-7.971, -4.602, 0.32], [-6.377, -1.841, 0.32], [-4.783, 0.92, 0.32], [-3.188, 3.682, 0.32], [-1.594, 0.92, 0.32], [-9.565, -1.841, 2.277], [-4.783, -4.602, 2.277], [-3.188, -1.841, 2.277], [-7.971, -4.602, 2.277], [-6.377, -1.841, 2.277], [-4.783, 0.92, 2.277], [-3.188, 3.682, 2.277], [-1.594, 0.92, 2.277], [-7.971, -2.761, 2.917], [-6.377, 0.0, 2.917], [-4.783, 2.761, 2.917], [-6.377, -5.522, 2.917], [-4.783, -2.761, 2.917], [-3.188, 0.0, 2.917], [-9.565, -5.522, 2.917], [0.0, 0.0, 2.917], [-7.963, -2.759, 4.858], [-6.376, -0.002, 4.865], [-4.788, 2.763, 4.859], [-6.368, -5.517, 4.858], [-4.785, -2.759, 4.866], [-3.198, 0.003, 4.856], [-9.563, -5.515, 4.854], [0.004, 0.005, 4.851], [-9.556, -1.836, 5.506], [-4.777, -4.6, 5.533], [-3.195, -1.837, 5.516], [-7.962, -4.6, 5.513], [-6.378, -1.841, 5.544], [-4.791, 0.922, 5.526], [-3.192, 3.687, 5.495], [-1.597, 0.921, 5.482], [-1.598, 0.924, 7.403], [-9.546, -1.836, 7.434], [-3.199, 3.694, 7.424], [-7.961, -4.605, 7.445], [-3.188, -1.828, 7.449], [-4.767, -4.606, 7.471], [-4.8, 0.931, 7.469], [-6.392, -1.848, 7.49], [-1.6, 2.756, 8.035], [-7.963, -8.253, 8.051], [-3.187, 0.017, 8.094], [-4.788, 2.779, 8.101], [-6.358, -5.524, 8.123], [-4.778, -2.762, 8.137], [-7.991, -2.779, 8.15], [-6.384, -0.014, 8.173], [-1.648, 2.763, 9.939], [-7.967, -8.227, 9.961], [-3.187, 0.091, 10.011], [-6.374, -5.527, 10.042], [-4.712, -2.714, 10.044], [-4.743, 2.843, 10.04], [-8.028, -2.878, 10.092], [-6.36, -0.042, 10.12], [-3.137, 3.768, 10.595], [-4.79, 0.966, 10.712], [-8.0, -4.722, 10.728], [-1.553, 0.93, 10.756], [-3.17, -1.782, 10.763], [-6.448, -1.94, 10.823], [-9.576, -1.815, 10.889], [-4.777, -4.612, 10.912], [-8.381, -6.209, 12.34], [-5.849, -3.38, 12.44], [-8.117, -1.118, 12.446], [-2.748, 4.347, 12.624], [-5.501, 1.555, 12.629], [-2.809, -0.774, 12.654], [-4.393, 3.198, 13.205], [-3.022, 1.96, 13.743], [-8.243, -3.561, 13.82], [-5.662, -0.846, 13.855], [-6.571, -5.225, 14.3], [-4.066, -2.458, 14.421], [-1.135, 0.416, 14.461], [-4.61, 3.389, 15.394], [-7.272, 0.582, 15.513], [-9.849, -2.146, 15.524], [-3.816, 0.148, 15.676], [-9.182, -5.365, 15.657], [-6.538, -2.642, 15.752], [-6.67, -5.118, 16.812], [-1.327, 0.456, 16.831], [-4.027, -2.347, 16.844], [-8.143, -1.17, 17.415], [-2.823, 4.364, 17.379], [-5.492, 1.589, 17.368], [-8.285, -3.65, 18.51], [-2.99, 1.894, 18.489], [-5.651, -0.891, 18.523], [-4.931, -4.124, 18.71], [-7.573, -6.852, 18.702], [-2.262, -1.334, 18.665], [-8.271, -1.083, 19.836], [-2.945, 4.482, 19.792], [-5.617, 1.723, 19.8], [-6.536, -2.68, 20.422], [-9.236, -5.382, 20.377], [-3.904, 0.127, 20.352], [-6.748, -5.166, 21.497], [-1.412, 0.429, 21.382], [-4.006, -2.334, 21.544], [-6.49, -0.091, 21.634], [-9.155, -2.862, 21.738], [-3.866, 2.727, 21.663]]}, "structure_relaxed_in_r2scan": {"lattice_angstrom": [[-3.188, 5.523, 0.0], [-7.971, -8.284, 0.0], [-1.713, -5.089, 38.784]], "species": ["Si", "Si", "Si", "Si", "Si", "Si", "Sc", "Sc", "N", "Sc", "Sc", "Sc", "Si", "Si", "N", "N", "N", "Sc", "N", "N", "N", "N", "Ga", "Ga", "Ga", "N", "Ga", "Ga", "Ga", "Ga", "N", "N", "N", "N", "N", "N", "N", "Ga", "Ga", "Ga", "Ga", "Ga", "Ga", "Ga", "Ga", "N", "N", "Ga", "N", "N", "N", "N", "N", "N", "Ga", "Ga", "Ga", "Ga", "Ga", "Ga", "Ga", "Ga", "N", "N", "N", "N", "N", "N", "N", "N", "Ga", "Ga", "Ga", "Ga", "Ga", "Ga", "Ga", "Ga", "N", "N", "N", "N", "N", "N", "N", "N", "Ga", "Ga", "Ga", "Ga", "Ga", "Ga", "Ga", "Ga", "N", "N", "N", "N", "N", "N", "N", "N", "Ga", "Ga", "Ga", "Ga", "Ga", "Ga", "Ga", "Ga", "N", "N", "N", "N", "N", "N", "N", "N", "Ga", "Ga", "Ga", "Ga", "Ga", "Ga", "Ga", "Ga", "N", "N", "N", "N", "N", "N", "N", "N", "Ga", "Ga", "Ga", "Ga", "Ga", "Ga", "Ga", "Ga", "N", "N", "N", "N", "N", "N", "N", "N", "Ga", "Ga", "Ga", "Ga", "Ga", "Ga", "Ga", "Ga", "N", "N", "N", "N", "N", "N", "N", "N", "Sc", "Sc", "Sc", "Sc", "Sc", "Sc", "N", "Si", "Si", "Si", "Si", "Si", "Si", "Sc", "Sc", "Sc", "Sc", "Sc", "Sc", "Si", "Si", "Si", "Si", "Si", "Si", "Sc", "Sc", "Sc", "Sc", "Sc", "Sc", "Si", "Si", "Si", "Si", "Si", "Si", "Sc", "Sc", "Sc", "Sc", "Sc", "Sc"], "cartesian_positions_angstrom": [[-7.604, -0.416, -15.918], [-10.203, -3.094, -15.978], [-4.899, 2.472, -15.915], [-3.148, 0.947, -15.497], [-5.875, -1.994, -15.36], [-8.47, -4.602, -15.396], [-3.229, -1.751, -13.676], [-1.528, 0.991, -13.397], [-3.158, 0.004, -12.589], [-9.436, -1.858, -13.624], [-3.134, 3.642, -13.672], [-4.87, -4.532, -13.536], [-6.343, -1.897, -13.115], [-7.996, -4.556, -13.13], [-11.016, -2.777, -12.726], [-6.544, -5.436, -12.706], [-4.837, 2.781, -12.725], [-4.834, 0.848, -13.424], [-6.569, -0.23, -12.61], [-4.885, -2.676, -12.56], [-7.79, -2.851, -12.586], [-9.414, -5.363, -12.544], [-11.137, -2.777, -10.774], [-4.796, 2.776, -10.777], [-6.395, -5.516, -10.71], [-4.802, 0.925, -10.09], [-1.599, 2.774, -10.638], [-4.77, -2.753, -10.639], [-6.408, -0.022, -10.665], [-7.953, -2.764, -10.612], [-3.208, 3.686, -10.07], [-9.562, -1.835, -10.079], [-1.572, 0.91, -10.076], [-4.803, -4.609, -10.049], [-3.176, -1.848, -10.034], [-7.963, -4.602, -10.011], [-6.371, -1.844, -9.994], [-3.187, -0.017, -10.692], [-3.199, 3.684, -8.115], [-9.571, -1.839, -8.107], [-1.586, 0.914, -8.117], [-4.789, -4.606, -8.09], [-3.18, -1.845, -8.094], [-7.967, -4.604, -8.068], [-6.373, -1.839, -8.057], [-3.189, 0.004, -7.478], [-6.374, 0.01, -7.458], [-4.785, 0.928, -8.123], [-9.572, -5.526, -7.47], [-7.98, -2.758, -7.451], [-4.778, 2.759, -7.46], [-6.375, -5.53, -7.449], [-11.157, -2.763, -7.466], [-4.777, -2.766, -7.45], [-7.977, -2.761, -5.499], [-6.374, 0.004, -5.505], [-4.782, 2.759, -5.509], [-6.377, -5.527, -5.499], [-4.78, -2.763, -5.5], [-3.19, 0.002, -5.518], [-9.572, -5.527, -5.513], [-0.003, -0.002, -5.511], [-9.57, -1.843, -4.867], [-4.783, -4.604, -4.867], [-3.187, -1.839, -4.873], [-7.975, -4.605, -4.873], [-6.378, -1.84, -4.871], [-4.781, 0.92, -4.869], [-3.19, 3.681, -4.872], [-1.596, 0.918, -4.874], [-9.565, -1.841, -2.917], [-4.783, -4.602, -2.917], [-3.188, -1.841, -2.917], [-7.971, -4.602, -2.917], [-6.377, -1.841, -2.917], [-4.783, 0.92, -2.917], [-3.188, 3.682, -2.917], [-1.594, 0.92, -2.917], [-7.971, -2.761, -2.277], [-6.377, 0.0, -2.277], [-4.783, 2.761, -2.277], [-6.377, -5.522, -2.277], [-4.783, -2.761, -2.277], [-3.188, 0.0, -2.277], [-9.565, -5.522, -2.277], [0.0, 0.0, -2.277], [-7.971, -2.761, -0.32], [-6.377, 0.0, -0.32], [-4.783, 2.761, -0.32], [-6.377, -5.522, -0.32], [-4.783, -2.761, -0.32], [-3.188, 0.0, -0.32], [-9.565, -5.522, -0.32], [0.0, 0.0, -0.32], [-9.565, -1.841, 0.32], [-4.783, -4.602, 0.32], [-3.188, -1.841, 0.32], [-7.971, -4.602, 0.32], [-6.377, -1.841, 0.32], [-4.783, 0.92, 0.32], [-3.188, 3.682, 0.32], [-1.594, 0.92, 0.32], [-9.565, -1.841, 2.277], [-4.783, -4.602, 2.277], [-3.188, -1.841, 2.277], [-7.971, -4.602, 2.277], [-6.377, -1.841, 2.277], [-4.783, 0.92, 2.277], [-3.188, 3.682, 2.277], [-1.594, 0.92, 2.277], [-7.971, -2.761, 2.917], [-6.377, 0.0, 2.917], [-4.783, 2.761, 2.917], [-6.377, -5.522, 2.917], [-4.783, -2.761, 2.917], [-3.188, 0.0, 2.917], [-9.565, -5.522, 2.917], [0.0, 0.0, 2.917], [-7.965, -2.763, 4.869], [-6.377, -0.004, 4.877], [-4.791, 2.76, 4.872], [-6.37, -5.521, 4.868], [-4.786, -2.761, 4.878], [-3.199, 0.001, 4.869], [-9.566, -5.52, 4.866], [0.0, 0.002, 4.862], [-9.559, -1.84, 5.494], [-4.778, -4.602, 5.523], [-3.196, -1.838, 5.513], [-7.965, -4.605, 5.502], [-6.378, -1.844, 5.534], [-4.792, 0.92, 5.521], [-3.194, 3.684, 5.489], [-1.599, 0.918, 5.482], [-1.598, 0.923, 7.423], [-9.549, -1.841, 7.44], [-3.198, 3.694, 7.437], [-7.961, -4.612, 7.453], [-3.189, -1.829, 7.468], [-4.767, -4.609, 7.481], [-4.8, 0.928, 7.485], [-6.389, -1.851, 7.502], [-1.602, 2.76, 8.027], [-7.964, -8.259, 8.046], [-3.189, 0.017, 8.089], [-4.786, 2.777, 8.09], [-6.359, -5.53, 8.101], [-4.777, -2.766, 8.127], [-7.989, -2.784, 8.12], [-6.382, -0.016, 8.158], [-1.641, 2.761, 9.958], [-7.965, -8.23, 9.988], [-3.183, 0.086, 10.036], [-6.369, -5.538, 10.056], [-4.727, -2.727, 10.067], [-4.754, 2.833, 10.057], [-8.025, -2.877, 10.088], [-6.373, -0.047, 10.138], [-3.147, 3.758, 10.603], [-4.799, 0.964, 10.702], [-7.991, -4.72, 10.7], [-1.554, 0.946, 10.711], [-3.168, -1.78, 10.732], [-6.447, -1.944, 10.774], [-9.565, -1.83, 10.84], [-4.786, -4.61, 10.869], [-8.386, -6.205, 12.403], [-5.922, -3.417, 12.462], [-8.15, -1.168, 12.501], [-2.785, 4.265, 12.662], [-5.424, 1.49, 12.678], [-2.833, -0.875, 12.701], [-4.413, 3.177, 13.253], [-2.964, 1.875, 13.782], [-8.283, -3.603, 13.853], [-5.705, -0.923, 13.866], [-6.562, -5.271, 14.311], [-4.091, -2.516, 14.446], [-1.141, 0.387, 14.469], [-4.62, 3.351, 15.418], [-7.305, 0.55, 15.579], [-9.874, -2.18, 15.592], [-3.841, 0.086, 15.693], [-9.176, -5.424, 15.714], [-6.551, -2.7, 15.781], [-6.693, -5.16, 16.884], [-1.347, 0.383, 16.886], [-4.044, -2.388, 16.899], [-8.154, -1.21, 17.458], [-2.812, 4.297, 17.394], [-5.481, 1.536, 17.369], [-8.309, -3.676, 18.562], [-2.993, 1.847, 18.538], [-5.67, -0.914, 18.554], [-4.9, -4.191, 18.738], [-7.55, -6.945, 18.76], [-2.22, -1.443, 18.697], [-8.273, -1.118, 19.928], [-2.923, 4.391, 19.861], [-5.601, 1.635, 19.865], [-6.546, -2.702, 20.443], [-9.2, -5.463, 20.437], [-3.857, 0.054, 20.371], [-6.717, -5.188, 21.624], [-1.391, 0.346, 21.476], [-4.012, -2.385, 21.504], [-6.452, -0.146, 21.738], [-9.128, -2.948, 21.765], [-3.822, 2.608, 21.697]]}}, {"contact_face": "(010)", "contact_strains_percent": [5.7, -0.3], "area_angstrom2": 61.6, "formula": "Ga56N66Sc25Si21", "electron_barrier_eV": 0.64, "hole_barrier_eV": 2.51, "interface_energy_J_per_m2": -0.61, "rough_electron_barrier_at_the_opposite_face_eV": -0.01, "depth_of_the_deepest_atom_whose_bonding_differs_from_the_bulks_angstrom": 5.2, "k_mesh": [4, 4, 1], "largest_force_eV_per_angstrom": 0.075, "relaxation_settled": true, "thickest_mixed_layer_angstrom": 2.7, "contact_atoms": 46, "contact_atoms_over_3.6_angstrom_from_the_semiconductors": 20, "structure_from_the_learned_potential": {"lattice_angstrom": [[6.377, 5.523, 0.0], [-7.971, 2.761, 0.0], [1.671, 2.062, 36.605]], "species": ["Sc", "Sc", "Sc", "Sc", "N", "N", "Sc", "N", "Sc", "Sc", "N", "Si", "Sc", "N", "Sc", "N", "N", "N", "Si", "N", "N", "Ga", "Ga", "Ga", "Ga", "N", "Ga", "Ga", "N", "N", "N", "N", "Ga", "Ga", "Ga", "Ga", "Ga", "Ga", "Ga", "Ga", "N", "N", "N", "N", "N", "N", "N", "Ga", "Ga", "Ga", "Ga", "Ga", "Ga", "Ga", "N", "N", "N", "N", "N", "N", "N", "Ga", "Ga", "Ga", "Ga", "Ga", "Ga", "Ga", "N", "N", "N", "N", "N", "N", "N", "Ga", "Ga", "Ga", "Ga", "Ga", "Ga", "Ga", "N", "N", "N", "N", "N", "N", "N", "Ga", "Ga", "Ga", "Ga", "Ga", "Ga", "Ga", "N", "N", "N", "N", "N", "N", "N", "Ga", "Ga", "Ga", "Ga", "Ga", "Ga", "Ga", "N", "N", "N", "N", "N", "N", "N", "Ga", "Ga", "Ga", "Ga", "Ga", "Ga", "Ga", "N", "N", "N", "N", "N", "N", "N", "Si", "Si", "Si", "Sc", "Sc", "Sc", "Sc", "N", "N", "Sc", "Sc", "Sc", "Sc", "Si", "Si", "Si", "Si", "Si", "Si", "Si", "Si", "Sc", "Sc", "Sc", "Sc", "Sc", "Sc", "Sc", "Sc", "Si", "Si", "Si", "Si", "Si", "Si", "Si", "Si"], "cartesian_positions_angstrom": [[0.205, 4.06, -13.938], [5.5, 5.965, -13.794], [1.484, 7.512, -13.711], [-3.568, 5.384, -13.592], [3.919, 4.65, -13.05], [-0.036, 4.014, -11.841], [-1.816, 3.062, -11.657], [1.548, 7.052, -11.627], [1.533, 2.755, -11.508], [3.169, 5.73, -11.402], [-3.467, 4.543, -11.46], [-0.346, 0.569, -10.96], [-0.222, 5.989, -11.194], [-2.097, 7.097, -10.705], [-4.782, 3.109, -10.328], [-6.758, 3.831, -10.26], [-1.768, 1.37, -10.223], [2.888, 3.946, -10.394], [-3.48, 5.985, -10.51], [-0.056, 5.711, -9.108], [-3.294, 5.699, -8.797], [-1.654, 6.752, -8.665], [-1.774, 1.212, -8.254], [-6.581, 3.909, -8.245], [2.968, 3.932, -8.389], [-4.847, 2.921, -8.098], [-0.112, 4.159, -7.817], [1.258, 6.48, -7.814], [-1.662, 3.008, -7.492], [3.066, 5.684, -7.574], [1.495, 2.963, -7.582], [-0.14, 0.108, -7.638], [-3.288, 4.165, -7.596], [-4.795, 2.774, -5.276], [-3.208, 5.475, -5.568], [-1.574, 2.768, -5.497], [-0.002, 5.54, -5.605], [-0.039, -0.038, -5.615], [1.6, 2.82, -5.562], [3.199, 5.53, -5.555], [-6.409, 3.7, -4.98], [3.188, 3.7, -4.899], [-3.18, 3.62, -4.804], [-1.608, 6.44, -4.905], [-1.584, 0.915, -4.93], [0.008, 3.69, -4.87], [1.61, 6.45, -4.877], [-6.377, 3.682, -2.917], [3.188, 3.682, -2.917], [-3.188, 3.682, -2.917], [-1.594, 6.443, -2.917], [-1.594, 0.92, -2.917], [0.0, 3.682, -2.917], [1.594, 6.443, -2.917], [-4.783, 2.761, -2.277], [-3.188, 5.522, -2.277], [-1.594, 2.761, -2.277], [0.0, 5.522, -2.277], [0.0, 0.0, -2.277], [1.594, 2.761, -2.277], [3.188, 5.522, -2.277], [-4.783, 2.761, -0.32], [-3.188, 5.522, -0.32], [-1.594, 2.761, -0.32], [0.0, 5.522, -0.32], [0.0, 0.0, -0.32], [1.594, 2.761, -0.32], [3.188, 5.522, -0.32], [-6.377, 3.682, 0.32], [3.188, 3.682, 0.32], [-3.188, 3.682, 0.32], [-1.594, 6.443, 0.32], [-1.594, 0.92, 0.32], [0.0, 3.682, 0.32], [1.594, 6.443, 0.32], [-6.377, 3.682, 2.277], [3.188, 3.682, 2.277], [-3.188, 3.682, 2.277], [-1.594, 6.443, 2.277], [-1.594, 0.92, 2.277], [0.0, 3.682, 2.277], [1.594, 6.443, 2.277], [-4.783, 2.761, 2.917], [-3.188, 5.522, 2.917], [-1.594, 2.761, 2.917], [0.0, 5.522, 2.917], [0.0, 0.0, 2.917], [1.594, 2.761, 2.917], [3.188, 5.522, 2.917], [-4.78, 2.76, 4.864], [-3.184, 5.525, 4.861], [-1.594, 2.767, 4.862], [0.001, 5.528, 4.863], [-0.001, 0.001, 4.864], [1.594, 2.765, 4.866], [3.188, 5.527, 4.861], [-6.375, 3.68, 5.505], [3.194, 3.686, 5.505], [-3.19, 3.685, 5.514], [-1.593, 6.445, 5.519], [-1.596, 0.925, 5.51], [-0.004, 3.688, 5.511], [1.594, 6.441, 5.523], [3.208, 3.69, 7.439], [-6.368, 3.676, 7.44], [-1.602, 0.933, 7.446], [-0.013, 3.704, 7.45], [-3.193, 3.685, 7.454], [-1.589, 6.441, 7.462], [1.586, 6.434, 7.468], [1.599, 2.77, 8.043], [-0.007, 0.013, 8.091], [-4.778, 2.755, 8.111], [-1.601, 2.765, 8.113], [-3.186, 5.524, 8.122], [3.197, 5.521, 8.124], [-0.008, 5.53, 8.151], [1.568, 2.794, 9.941], [6.366, 5.519, 10.008], [-4.731, 2.707, 10.047], [-1.602, 2.821, 10.05], [3.164, 5.526, 10.06], [-3.157, 5.511, 10.061], [-0.018, 5.532, 10.123], [-6.355, 3.686, 10.606], [3.19, 3.664, 10.688], [0.015, 3.658, 10.692], [-1.602, 0.955, 10.73], [1.606, 6.412, 10.76], [-1.622, 6.5, 10.759], [-3.19, 3.69, 10.77], [-6.248, 3.965, 12.339], [3.02, 3.372, 12.457], [-1.595, 1.11, 12.504], [0.175, 3.401, 12.794], [-1.702, 6.829, 12.857], [1.611, 6.232, 12.896], [-3.404, 3.669, 12.894], [-5.331, 2.74, 13.152], [-0.301, 5.377, 13.289], [-1.801, 1.56, 15.12], [3.42, 3.681, 15.132], [-5.739, 2.996, 15.205], [-0.594, 5.073, 15.292], [0.809, 2.656, 15.691], [-3.169, 4.019, 15.749], [2.026, 6.083, 15.811], [-1.98, 7.449, 15.756], [0.203, 0.935, 17.286], [-3.764, 2.297, 17.343], [1.402, 4.343, 17.346], [-2.592, 5.74, 17.362], [-1.196, 3.312, 17.923], [-5.172, 4.718, 17.912], [0.01, 6.791, 17.922], [4.004, 5.392, 17.895], [0.238, 0.894, 20.018], [-3.822, 2.318, 20.065], [1.403, 4.344, 20.085], [-2.579, 5.736, 20.121], [-1.179, 3.269, 20.659], [-5.151, 4.74, 20.687], [-0.013, 6.768, 20.632], [4.015, 5.389, 20.662], [-1.861, 1.594, 22.209], [-5.753, 2.978, 22.187], [-0.612, 4.977, 22.206], [3.42, 3.76, 22.331]]}, "structure_relaxed_in_r2scan": {"lattice_angstrom": [[6.377, 5.523, 0.0], [-7.971, 2.761, 0.0], [1.564, 2.087, 36.502]], "species": ["Sc", "Sc", "Sc", "Sc", "N", "N", "Sc", "N", "Sc", "Sc", "N", "Si", "Sc", "N", "Sc", "N", "N", "N", "Si", "N", "N", "Ga", "Ga", "Ga", "Ga", "N", "Ga", "Ga", "N", "N", "N", "N", "Ga", "Ga", "Ga", "Ga", "Ga", "Ga", "Ga", "Ga", "N", "N", "N", "N", "N", "N", "N", "Ga", "Ga", "Ga", "Ga", "Ga", "Ga", "Ga", "N", "N", "N", "N", "N", "N", "N", "Ga", "Ga", "Ga", "Ga", "Ga", "Ga", "Ga", "N", "N", "N", "N", "N", "N", "N", "Ga", "Ga", "Ga", "Ga", "Ga", "Ga", "Ga", "N", "N", "N", "N", "N", "N", "N", "Ga", "Ga", "Ga", "Ga", "Ga", "Ga", "Ga", "N", "N", "N", "N", "N", "N", "N", "Ga", "Ga", "Ga", "Ga", "Ga", "Ga", "Ga", "N", "N", "N", "N", "N", "N", "N", "Ga", "Ga", "Ga", "Ga", "Ga", "Ga", "Ga", "N", "N", "N", "N", "N", "N", "N", "Si", "Si", "Si", "Sc", "Sc", "Sc", "Sc", "N", "N", "Sc", "Sc", "Sc", "Sc", "Si", "Si", "Si", "Si", "Si", "Si", "Si", "Si", "Sc", "Sc", "Sc", "Sc", "Sc", "Sc", "Sc", "Sc", "Si", "Si", "Si", "Si", "Si", "Si", "Si", "Si"], "cartesian_positions_angstrom": [[0.334, 4.068, -13.883], [5.658, 5.975, -13.736], [1.607, 7.491, -13.64], [-3.42, 5.392, -13.583], [4.186, 4.628, -12.979], [0.072, 4.019, -11.764], [-1.731, 3.086, -11.642], [1.615, 7.092, -11.509], [1.63, 2.749, -11.487], [3.255, 5.741, -11.463], [-3.384, 4.543, -11.403], [-0.255, 0.589, -10.924], [-0.146, 6.009, -11.194], [-2.021, 7.113, -10.595], [-4.672, 3.143, -10.313], [-6.66, 3.818, -10.16], [-1.686, 1.376, -10.182], [2.963, 3.973, -10.371], [-3.412, 6.006, -10.503], [-0.003, 5.741, -9.012], [-3.26, 5.678, -8.778], [-1.628, 6.775, -8.642], [-1.716, 1.217, -8.254], [-6.558, 3.914, -8.201], [3.008, 3.923, -8.404], [-4.834, 2.931, -7.778], [-0.07, 4.177, -7.76], [1.377, 6.505, -7.884], [-1.627, 3.014, -7.461], [3.111, 5.686, -7.559], [1.525, 2.98, -7.552], [-0.122, 0.126, -7.587], [-3.218, 4.198, -7.552], [-4.8, 2.788, -5.457], [-3.193, 5.484, -5.534], [-1.583, 2.77, -5.476], [-0.001, 5.517, -5.574], [-0.032, -0.019, -5.593], [1.608, 2.816, -5.547], [3.195, 5.54, -5.55], [-6.399, 3.705, -4.951], [3.192, 3.71, -4.884], [-3.196, 3.612, -4.798], [-1.594, 6.451, -4.885], [-1.589, 0.917, -4.907], [0.01, 3.669, -4.836], [1.601, 6.464, -4.886], [-6.377, 3.682, -2.917], [3.188, 3.682, -2.917], [-3.188, 3.682, -2.917], [-1.594, 6.443, -2.917], [-1.594, 0.92, -2.917], [0.0, 3.682, -2.917], [1.594, 6.443, -2.917], [-4.783, 2.761, -2.277], [-3.188, 5.522, -2.277], [-1.594, 2.761, -2.277], [0.0, 5.522, -2.277], [0.0, 0.0, -2.277], [1.594, 2.761, -2.277], [3.188, 5.522, -2.277], [-4.783, 2.761, -0.32], [-3.188, 5.522, -0.32], [-1.594, 2.761, -0.32], [0.0, 5.522, -0.32], [0.0, 0.0, -0.32], [1.594, 2.761, -0.32], [3.188, 5.522, -0.32], [-6.377, 3.682, 0.32], [3.188, 3.682, 0.32], [-3.188, 3.682, 0.32], [-1.594, 6.443, 0.32], [-1.594, 0.92, 0.32], [0.0, 3.682, 0.32], [1.594, 6.443, 0.32], [-6.377, 3.682, 2.277], [3.188, 3.682, 2.277], [-3.188, 3.682, 2.277], [-1.594, 6.443, 2.277], [-1.594, 0.92, 2.277], [0.0, 3.682, 2.277], [1.594, 6.443, 2.277], [-4.783, 2.761, 2.917], [-3.188, 5.522, 2.917], [-1.594, 2.761, 2.917], [0.0, 5.522, 2.917], [0.0, 0.0, 2.917], [1.594, 2.761, 2.917], [3.188, 5.522, 2.917], [-4.782, 2.756, 4.874], [-3.186, 5.521, 4.87], [-1.598, 2.763, 4.871], [-0.002, 5.524, 4.872], [-0.003, -0.003, 4.872], [1.592, 2.76, 4.876], [3.185, 5.521, 4.87], [-6.378, 3.676, 5.5], [3.193, 3.681, 5.5], [-3.192, 3.682, 5.508], [-1.595, 6.443, 5.513], [-1.598, 0.921, 5.502], [-0.006, 3.684, 5.502], [1.592, 6.437, 5.512], [3.209, 3.679, 7.451], [-6.373, 3.668, 7.453], [-1.606, 0.926, 7.454], [-0.018, 3.698, 7.459], [-3.193, 3.683, 7.466], [-1.594, 6.438, 7.475], [1.584, 6.426, 7.475], [1.594, 2.764, 8.026], [-0.013, 0.009, 8.087], [-4.778, 2.747, 8.091], [-1.602, 2.759, 8.097], [-3.182, 5.519, 8.118], [3.191, 5.511, 8.104], [-0.011, 5.524, 8.13], [1.565, 2.786, 9.94], [6.349, 5.527, 10.028], [-4.74, 2.703, 10.052], [-1.615, 2.796, 10.059], [3.155, 5.509, 10.062], [-3.148, 5.518, 10.099], [-0.025, 5.527, 10.139], [-6.357, 3.682, 10.573], [3.18, 3.65, 10.662], [0.002, 3.65, 10.665], [-1.627, 0.935, 10.715], [1.601, 6.404, 10.731], [-1.608, 6.509, 10.765], [-3.194, 3.683, 10.744], [-6.252, 4.004, 12.33], [3.003, 3.302, 12.454], [-1.818, 1.129, 12.535], [0.121, 3.377, 12.784], [-1.364, 7.038, 12.88], [1.648, 6.192, 12.917], [-3.492, 3.638, 12.879], [-5.499, 2.65, 13.13], [-0.285, 5.344, 13.294], [-1.758, 1.573, 15.101], [3.483, 3.74, 15.1], [-5.714, 2.974, 15.244], [-0.559, 5.09, 15.299], [0.866, 2.672, 15.663], [-3.139, 4.028, 15.702], [2.069, 6.091, 15.772], [-1.933, 7.468, 15.715], [0.241, 0.957, 17.264], [-3.722, 2.309, 17.315], [1.446, 4.362, 17.332], [-2.553, 5.762, 17.346], [-1.152, 3.328, 17.88], [-5.119, 4.765, 17.874], [0.044, 6.79, 17.874], [4.04, 5.401, 17.849], [0.292, 0.912, 20.001], [-3.802, 2.355, 20.026], [1.43, 4.357, 20.085], [-2.545, 5.763, 20.118], [-1.15, 3.272, 20.642], [-5.124, 4.753, 20.64], [0.023, 6.788, 20.574], [4.06, 5.429, 20.642], [-1.861, 1.618, 22.29], [-5.702, 3.001, 22.187], [-0.579, 5.014, 22.199], [3.448, 3.778, 22.321]]}}, {"contact_face": "(010)", "contact_strains_percent": [5.0, -4.4], "area_angstrom2": 44.0, "formula": "Ga40N46Sc19Si14", "electron_barrier_eV": 0.97, "hole_barrier_eV": 2.19, "interface_energy_J_per_m2": -0.34, "rough_electron_barrier_at_the_opposite_face_eV": -0.55, "depth_of_the_deepest_atom_whose_bonding_differs_from_the_bulks_angstrom": 5.3, "k_mesh": [6, 4, 1], "largest_force_eV_per_angstrom": 0.092, "relaxation_settled": true, "thickest_mixed_layer_angstrom": 1.6, "contact_atoms": 33, "contact_atoms_over_3.6_angstrom_from_the_semiconductors": 14, "structure_from_the_learned_potential": {"lattice_angstrom": [[4.783, 2.761, 0.0], [-6.377, 5.523, 0.0], [2.543, -0.558, 36.391]], "species": ["Sc", "Sc", "Sc", "N", "N", "Sc", "Sc", "N", "Sc", "N", "N", "Sc", "Si", "N", "N", "Ga", "Ga", "Ga", "N", "N", "N", "Ga", "Ga", "Ga", "Ga", "Ga", "Ga", "Ga", "N", "N", "N", "N", "N", "Ga", "Ga", "Ga", "Ga", "Ga", "N", "N", "N", "N", "N", "Ga", "Ga", "Ga", "Ga", "Ga", "N", "N", "N", "N", "N", "Ga", "Ga", "Ga", "Ga", "Ga", "N", "N", "N", "N", "N", "Ga", "Ga", "Ga", "Ga", "Ga", "N", "N", "N", "N", "N", "Ga", "Ga", "Ga", "Ga", "Ga", "N", "N", "N", "N", "N", "Ga", "Ga", "Ga", "Ga", "Ga", "N", "N", "N", "N", "N", "Si", "Sc", "Sc", "Sc", "N", "Sc", "Sc", "Sc", "Si", "Si", "Si", "Si", "Si", "Si", "Sc", "Sc", "Sc", "Sc", "Sc", "Sc", "Si", "Si", "Si", "Si", "Si", "Si"], "cartesian_positions_angstrom": [[1.881, 1.775, -13.729], [-0.747, 6.5, -13.701], [-1.872, 2.917, -13.43], [2.025, 1.506, -11.688], [-1.076, 6.591, -11.711], [-2.835, 5.645, -11.224], [1.9, 3.481, -11.28], [-2.504, 3.247, -11.262], [0.521, 0.269, -11.014], [0.154, 3.794, -10.139], [3.61, 3.878, -10.109], [0.29, 5.93, -10.407], [-1.299, 2.859, -10.097], [-4.285, 5.093, -9.542], [-1.648, 2.985, -8.256], [3.282, 3.678, -8.187], [-4.631, 6.317, -8.006], [0.18, 3.81, -8.147], [0.099, 5.613, -7.503], [1.689, 2.737, -7.565], [-1.569, 8.358, -7.417], [-3.221, 4.143, -7.886], [-1.553, 6.554, -8.368], [-3.193, 5.536, -5.609], [-1.6, 2.766, -5.248], [-0.022, 5.546, -5.554], [0.016, -0.008, -5.499], [1.613, 2.736, -5.558], [-4.77, 6.446, -4.888], [-3.201, 3.682, -4.902], [-1.609, 6.432, -4.902], [3.181, 3.679, -4.916], [0.016, 3.684, -4.96], [-4.783, 6.443, -2.917], [-3.188, 3.682, -2.917], [-1.594, 6.443, -2.917], [3.188, 3.682, -2.917], [0.0, 3.682, -2.917], [-3.188, 5.522, -2.277], [-1.594, 2.761, -2.277], [0.0, 5.522, -2.277], [0.0, 0.0, -2.277], [1.594, 2.761, -2.277], [-3.188, 5.522, -0.32], [-1.594, 2.761, -0.32], [0.0, 5.522, -0.32], [0.0, 0.0, -0.32], [1.594, 2.761, -0.32], [-4.783, 6.443, 0.32], [-3.188, 3.682, 0.32], [-1.594, 6.443, 0.32], [3.188, 3.682, 0.32], [0.0, 3.682, 0.32], [-4.783, 6.443, 2.277], [-3.188, 3.682, 2.277], [-1.594, 6.443, 2.277], [3.188, 3.682, 2.277], [0.0, 3.682, 2.277], [-3.188, 5.522, 2.917], [-1.594, 2.761, 2.917], [0.0, 5.522, 2.917], [0.0, 0.0, 2.917], [1.594, 2.761, 2.917], [-3.182, 5.521, 4.867], [-1.6, 2.77, 4.863], [-0.001, 5.533, 4.866], [0.003, -0.006, 4.863], [1.594, 2.764, 4.864], [-4.78, 6.44, 5.498], [-3.193, 3.685, 5.534], [-1.595, 6.44, 5.534], [3.194, 3.688, 5.494], [-0.004, 3.69, 5.499], [3.214, 3.701, 7.425], [-4.772, 6.428, 7.431], [-0.011, 3.707, 7.432], [-3.208, 3.688, 7.49], [-1.6, 6.428, 7.492], [1.603, 2.771, 8.01], [-6.37, 5.527, 8.096], [-1.59, 2.772, 8.097], [-3.207, 5.528, 8.155], [-0.005, 5.51, 8.163], [1.608, 2.776, 9.892], [-1.576, 2.827, 10.03], [-6.322, 5.508, 10.028], [-3.238, 5.544, 10.127], [-0.007, 5.483, 10.138], [3.194, 3.692, 10.613], [-1.61, 6.446, 10.727], [-3.181, 3.682, 10.738], [1.55, 1.009, 10.77], [0.055, 3.609, 10.778], [3.109, 3.62, 12.405], [0.696, 2.238, 12.396], [-1.858, 6.713, 12.795], [-3.065, 3.298, 12.804], [-0.074, 6.383, 13.675], [3.127, 3.63, 14.931], [-4.346, 5.312, 14.949], [-0.585, 4.692, 14.949], [0.736, 2.246, 15.526], [-2.065, 6.851, 15.734], [-2.859, 3.16, 15.73], [-0.074, 6.384, 17.199], [-1.061, 2.72, 17.165], [2.52, 1.768, 17.176], [-2.467, 5.003, 17.834], [1.298, 4.1, 17.806], [0.164, 0.387, 17.82], [-0.077, 6.398, 19.943], [-1.113, 2.693, 19.949], [2.572, 1.783, 19.978], [-2.468, 4.994, 20.527], [1.277, 4.071, 20.581], [0.191, 0.425, 20.619], [-0.569, 4.539, 22.026], [3.185, 3.606, 22.215], [-4.41, 5.516, 22.193]]}, "structure_relaxed_in_r2scan": {"lattice_angstrom": [[4.783, 2.761, 0.0], [-6.377, 5.523, 0.0], [2.528, -0.545, 36.36]], "species": ["Sc", "Sc", "Sc", "N", "N", "Sc", "Sc", "N", "Sc", "N", "N", "Sc", "Si", "N", "N", "Ga", "Ga", "Ga", "N", "N", "N", "Ga", "Ga", "Ga", "Ga", "Ga", "Ga", "Ga", "N", "N", "N", "N", "N", "Ga", "Ga", "Ga", "Ga", "Ga", "N", "N", "N", "N", "N", "Ga", "Ga", "Ga", "Ga", "Ga", "N", "N", "N", "N", "N", "Ga", "Ga", "Ga", "Ga", "Ga", "N", "N", "N", "N", "N", "Ga", "Ga", "Ga", "Ga", "Ga", "N", "N", "N", "N", "N", "Ga", "Ga", "Ga", "Ga", "Ga", "N", "N", "N", "N", "N", "Ga", "Ga", "Ga", "Ga", "Ga", "N", "N", "N", "N", "N", "Si", "Sc", "Sc", "Sc", "N", "Sc", "Sc", "Sc", "Si", "Si", "Si", "Si", "Si", "Si", "Sc", "Sc", "Sc", "Sc", "Sc", "Sc", "Si", "Si", "Si", "Si", "Si", "Si"], "cartesian_positions_angstrom": [[1.937, 1.8, -13.745], [-0.739, 6.482, -13.71], [-1.874, 2.9, -13.491], [2.052, 1.516, -11.682], [-1.072, 6.578, -11.704], [-2.842, 5.619, -11.268], [1.928, 3.498, -11.298], [-2.496, 3.244, -11.281], [0.482, 0.292, -11.161], [0.182, 3.806, -10.135], [3.641, 3.891, -10.113], [0.298, 5.927, -10.431], [-1.276, 2.874, -10.13], [-4.322, 5.062, -9.502], [-1.658, 3.007, -8.322], [3.281, 3.719, -8.201], [-4.66, 6.384, -8.085], [0.161, 3.849, -8.158], [0.102, 5.654, -7.485], [1.679, 2.778, -7.555], [-1.558, 8.388, -7.42], [-3.193, 4.181, -7.9], [-1.519, 6.602, -8.347], [-3.18, 5.508, -5.617], [-1.606, 2.772, -5.374], [-0.01, 5.541, -5.55], [0.016, 0.004, -5.509], [1.614, 2.742, -5.564], [-4.762, 6.446, -4.88], [-3.205, 3.675, -4.85], [-1.605, 6.438, -4.894], [3.185, 3.68, -4.886], [0.018, 3.683, -4.918], [-4.783, 6.443, -2.917], [-3.188, 3.682, -2.917], [-1.594, 6.443, -2.917], [3.188, 3.682, -2.917], [0.0, 3.682, -2.917], [-3.188, 5.522, -2.277], [-1.594, 2.761, -2.277], [0.0, 5.522, -2.277], [0.0, 0.0, -2.277], [1.594, 2.761, -2.277], [-3.188, 5.522, -0.32], [-1.594, 2.761, -0.32], [0.0, 5.522, -0.32], [0.0, 0.0, -0.32], [1.594, 2.761, -0.32], [-4.783, 6.443, 0.32], [-3.188, 3.682, 0.32], [-1.594, 6.443, 0.32], [3.188, 3.682, 0.32], [0.0, 3.682, 0.32], [-4.783, 6.443, 2.277], [-3.188, 3.682, 2.277], [-1.594, 6.443, 2.277], [3.188, 3.682, 2.277], [0.0, 3.682, 2.277], [-3.188, 5.522, 2.917], [-1.594, 2.761, 2.917], [0.0, 5.522, 2.917], [0.0, 0.0, 2.917], [1.594, 2.761, 2.917], [-3.184, 5.515, 4.88], [-1.602, 2.765, 4.877], [-0.003, 5.528, 4.879], [0.0, -0.012, 4.877], [1.593, 2.76, 4.876], [-4.781, 6.436, 5.49], [-3.196, 3.68, 5.527], [-1.598, 6.435, 5.528], [3.193, 3.683, 5.49], [-0.004, 3.686, 5.49], [3.209, 3.69, 7.441], [-4.774, 6.419, 7.441], [-0.014, 3.701, 7.442], [-3.212, 3.681, 7.507], [-1.602, 6.418, 7.51], [1.595, 2.76, 8.001], [-6.37, 5.518, 8.082], [-1.591, 2.766, 8.076], [-3.21, 5.521, 8.146], [-0.008, 5.502, 8.154], [1.592, 2.756, 9.9], [-1.579, 2.813, 10.032], [-6.326, 5.5, 10.041], [-3.241, 5.534, 10.156], [-0.008, 5.472, 10.175], [3.184, 3.679, 10.561], [-1.613, 6.443, 10.714], [-3.178, 3.666, 10.717], [1.543, 1.001, 10.765], [0.049, 3.594, 10.769], [3.088, 3.628, 12.366], [0.688, 2.236, 12.436], [-1.849, 6.721, 12.817], [-3.026, 3.351, 12.823], [-0.053, 6.4, 13.602], [3.126, 3.639, 14.907], [-4.306, 5.334, 14.926], [-0.586, 4.715, 14.916], [0.736, 2.26, 15.457], [-2.036, 6.857, 15.711], [-2.862, 3.182, 15.701], [-0.059, 6.4, 17.17], [-1.056, 2.741, 17.143], [2.538, 1.771, 17.162], [-2.45, 5.016, 17.801], [1.3, 4.103, 17.768], [0.182, 0.414, 17.784], [-0.057, 6.408, 19.928], [-1.098, 2.703, 19.935], [2.568, 1.801, 19.967], [-2.46, 5.015, 20.516], [1.269, 4.09, 20.538], [0.194, 0.429, 20.563], [-0.577, 4.556, 22.057], [3.156, 3.615, 22.221], [-4.346, 5.526, 22.214]]}}], "notes_on_the_results": {"notes": ["in cells 1, 2 and 3 the two interfaces together hold much more N than the semiconductor's formula gives, as the search could add and remove atoms; a real contact with less N to draw on could have another barrier", "in 2 of its 3 cells the two crystals have mixed, so the interface isn't abrupt: the barrier there is that of the mixed layer found, and not of the contact's own crystal and face, and the interface energy includes the heat of that reaction, as far as this thin cell and short search let it go", "the search could add or remove atoms at the chemical potentials given, as if from a reservoir, and the interface energy includes what that gained; had the two crystals been their only source, with pure elements left over, the same cells would give 0.79 J/m², or less if those elements reacted in turn"]}, "run_times": ["structure search with the learned potential PET-MAD, 4 runs (119 to 209 atoms): 632 to 1,065 s each on 16 vCPUs (AMD EPYC, Intel Xeon).", "r²SCAN relaxation in our DFT code, 3 runs (119 to 209 atoms): 159 to 647 s each on 16 vCPUs (AMD EPYC).", "r²SCAN single point in our DFT code (209 atoms): 560 s on 16 vCPUs (AMD EPYC).", "r²SCAN single point in our DFT code, 2 runs (119 to 168 atoms): 114 to 181 s each on 16 vCPUs (AMD EPYC)."]}